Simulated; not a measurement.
{"formula": "Sr2SnF8", "space_group": "Cm", "property": "Bader charges", "method": {"name": "r²SCAN, with Bader's analysis of the density", "program": "our DFT code", "known_error": "In our tests on over 100 crystals, our DFT code's and VASP's mean charges of an element differed by 0.01 e in the median, and by about 0.3 e at most, in perchlorates, where our DFT code's match a calculation with all the electrons."}, "notes": ["Sites are numbered by element in the order of the structure's list, and are given only where an element's atoms differ by 0.05 e or more.", "A Bader charge is not an oxidation state: in a salt it's usually smaller, and in an alloy it also counts how the atoms share the space.", "Our own script averages the atoms' charges, and gives any maximum of the density on a bond between two like atoms of a non-metal or metalloid to those atoms.", "The values leave out spin–orbit coupling.", "The remaining notes are on the crystal's structure and ground state.", "The gap of a halide in r²SCAN is typically 25 to 35% too narrow, by our tests."], "structure": {"cell": {"a": 6.252, "b": 14.396, "c": 4.02, "beta": 125.55}, "sites": [["Sr", "4b", 0, 0.1691, 0], ["Sn", "2a", 0.4877, 0, 0.0624], ["F", "2a", 0.1696, 0, 0.0897], ["F", "2a", 0.6237, 0, 0.6804], ["F", "4b", 0.0042, 0.2716, 0.4955], ["F", "4b", 0.2699, 0.4039, 0.3077], ["F", "4b", 0.2839, 0.1106, 0.7415]], "relaxed_in": "r²SCAN", "starting_structure": "a calculated one from the Alexandria database"}, "values": {"mean_charges_e": {"Sr": 1.75, "Sn": 2.85, "F": -0.79}, "charges_of_unlike_sites_e": {"F1": -0.78, "F2": -0.77, "F3": -0.85, "F4": -0.77, "F5": -0.77}, "mean_basin_volumes_Å3": {"Sr": 16.2, "Sn": 9.2, "F": 13.2}}, "ground_state": {"method": "r²SCAN", "program": "our DFT code", "energy_above_hull_meV_per_atom": 36, "magnetic_order": "none"}, "notes_on_the_results": {"notes": ["The remaining notes are on the crystal's structure and ground state.", "Another structure of this formula, one from Alexandria in space group C2/m, lies 28 meV per atom below the crystal."]}, "run_times": {"this_property": ["Our DFT code, r²SCAN single point with Bader charges (11 atoms, 270 k-points): 26 s on 4 vCPUs (AMD EPYC)."]}}